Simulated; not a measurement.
{"formula": "Mn4InSnC2", "space_group": "P-6m2", "property": "altermagnetism and spin splitting", "method": {"name": "r²SCAN", "program": "dft", "known_error": "Its classing of a given order agreed with a second analysis for all 137 antiferromagnets in our tests, so it is as sure as the calculated order and structure."}, "notes": ["The values leave out spin–orbit coupling.", "The remaining notes are on the crystal's structure and ground state.", "r²SCAN puts grey tin, the reference for Sn, about 0.1 eV per atom too far below white tin, the metal (against the real difference in Mehl et al., arXiv:2010.07168). So a metal's formation energy can be about 0.1 eV too high for each Sn atom, as our fit to measured intermetallics also finds, with a wide scatter. That changes its energy above the hull only where elemental Sn is a competing phase.", "r²SCAN can give a metal moments that are too large, or that the real one lacks, and can choose the wrong order."], "structure": {"cell": {"a": 3.055, "c": 13.087}, "sites": [["Mn", "2g", 0, 0, 0.322], ["Mn", "2h", "1/3", "2/3", 0.1733], ["In", "1a", 0, 0, 0], ["Sn", "1d", "1/3", "2/3", 0.5], ["C", "2i", "2/3", "1/3", 0.2462]], "relaxed_in": "r²SCAN", "starting_structure": "a calculated one from the Open Quantum Materials Database"}, "values": {"is_altermagnet": false, "largest_spin_moment_within_a_sphere_μB": 2.64, "best_other_order_less_best_altermagnet_meV_per_magnetic_atom": -11}, "ground_state": {"method": "r²SCAN", "program": "dft", "energy_above_hull_meV_per_atom": 95, "magnetic_order": "antiferromagnetic"}, "notes_on_the_results": {"notes": ["In the calculated order, spins are parallel out to 4.03 Å, and opposed in all of the Mn2–Mn2 pairs at 4.54 Å and in none of the Mn1–Mn1 pairs at 4.66 Å. An element's sites are numbered as they come in the structure. The real crystal's pattern can be another.", "It isn't an altermagnet, since a translation takes one spin's atoms to the other's, which makes the two spins' bands the same at every k-point. Of the orders that were searched, the best altermagnet lies 11 meV per Mn higher."]}}